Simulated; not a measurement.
{"formula": "La2CuSi2", "space_group": "C2/m", "property": "Bader charges", "method": {"name": "r²SCAN, with Bader's analysis of the density", "program": "our DFT code", "known_error": "In our tests on over 100 crystals, our DFT code's and VASP's mean charges of an element differed by 0.01 e in the median, and by about 0.3 e at most, in perchlorates, where our DFT code's match a calculation with all the electrons."}, "notes": ["Sites are numbered by element in the order of the structure's list, and are given only where an element's atoms differ by 0.05 e or more.", "A Bader charge is not an oxidation state: in a salt it's usually smaller, and in an alloy it also counts how the atoms share the space.", "Our own script averages the atoms' charges, and gives any maximum of the density on a bond between two like atoms of a non-metal or metalloid to those atoms.", "Electrons between the atoms, as in an electride, count as an atom's unless the density has a maximum there."], "caution": "The crystal's structure or ground state is in some doubt; see the notes after the results.", "structure": {"cell": {"a": 11.249, "b": 4.282, "c": 10.83, "beta": 117.97}, "sites": [["La", "4i", 0.1158, 0, 0.4135], ["La", "4i", 0.2867, 0, 0.8517], ["Cu", "4i", 0.4511, 0, 0.1872], ["Si", "4i", 0.0349, 0, 0.9113], ["Si", "4i", 0.4014, 0, 0.3841]], "relaxed_in": "r²SCAN", "starting_structure": "a calculated one from the Alexandria database"}, "values": {"mean_charges_e": {"La": 1.34, "Cu": -0.57, "Si": -1.05}, "charges_of_unlike_sites_e": {"La1": 1.2, "La2": 1.48, "Si1": -0.91, "Si2": -1.2}, "mean_basin_volumes_Å3": {"La": 23.8, "Cu": 18.3, "Si": 24.6}}, "ground_state": {"method": "r²SCAN", "program": "our DFT code", "energy_above_hull_meV_per_atom": 30, "magnetic_order": "ferromagnetic", "kind_of_order_is_decided_in_this_method": false}, "notes_on_the_results": {"notes": ["The remaining notes are on the crystal's structure and ground state.", "The magnetic order is undecided, since the lowest states are too close to rank with confidence. DFT often gives a metal weak moments that the real one lacks, so this one's may not be real."]}, "run_times": {"this_property": ["Our DFT code, r²SCAN single point with Bader charges, 2 runs (10 atoms, 480 k-points, spin-polarised): 77 s to 1.8 min each on 16 vCPUs (AMD EPYC)."]}}